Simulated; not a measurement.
{"formula": "InGa2Te4", "space_group": "I-42m", "property": "electric field gradients and quadrupole couplings", "method": {"name": "r²SCAN+rVV10", "program": "dft", "known_error": "In our tests on 74 crystals, 83 quadrupole couplings of various elements lay typically 10% from the measured ones, and within 25% four times in five, though small ones can be far off."}, "notes": ["Spin–orbit coupling is left out, which can move the gradients at and beside In and Te. In our tests it moved some heavy elements' by next to nothing, and Bi's in Bi₂Se₃ by over half."], "caution": "Some of these results are doubtful; see the notes after them.", "structure": {"cell": {"a": 6.326, "c": 11.462}, "sites": [["In", "2a", 0, 0, 0], ["Ga", "4d", 0, 0.5, 0.25], ["Te", "8i", 0.2249, 0.2249, 0.3801]], "relaxed_in": "r²SCAN+rVV10", "starting_structure": "a calculated one from the Alexandria database"}, "values": {"sites": null}, "ground_state": {"method": "r²SCAN+rVV10", "program": "dft", "energy_above_hull_meV_per_atom": 105, "magnetic_order": "none"}, "notes_on_the_results": {"notes": ["The gradients are for atoms at rest. Vzz is the tensor's principal value of largest size, in 10²¹ V/m², and η its asymmetry. C_Q is the size of eQVzz/h, for ⁶⁹Ga, which has spin 3/2 and Q = +171 mb (Stone, IAEA, INDC(NDS)-0833, 2021). None is given as a value, since a gradient at Ga didn't settle.", "The gradient at Ga didn't settle, since its Vzz of about +0.17 changes by 0.05 on a coarser mesh of k-points.", "Vzz at other sites: In +2.55, Te −28.0.", "At another element's site that isn't called unsure, a coarser mesh of k-points may change the gradient by up to a quarter, or by 0.04 × 10²¹ V/m² where it is small."]}, "run_times": {"this_property": ["r²SCAN+rVV10 single point with electric field gradients, 2 runs (7 atoms): 12 s (800 k-points) and 26 s (2,025 k-points) on 16 vCPUs (Intel Xeon)."]}}